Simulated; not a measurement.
{"formula": "Nb5Ga3", "space_group": "I4/mcm", "property": "surface energy and work function", "of": {"face": "(1 1 0)", "terminations": ["2 Nb, with Ga at 0.93 Å beneath it as cut", "Nb2Ga2, with 2 Nb at 1.48 Å beneath it as cut"]}, "method": {"name": "r²SCAN on a slab", "program": "dft", "known_error": "In our r²SCAN tests, work functions were 0.2 eV too low on average and up to 0.7 (37 faces of 16 crystals), and five elements' mean surface energies within 21% of measurement; compounds' are untested."}, "notes": ["The surface stress is rough: in our test on one face of a metal, it went from 0.8 to 1.9 N/m with the mesh and the thickness.", "The cut breaks 27.1 Nb–Ga (2.72 to 2.94 Å) and 27.1 Nb–Nb (2.97 to 3.24 Å) bonds per nm², for the two new faces together.", "The slab's two sides differ, so its energy and stress are their means, and any pair of numbers is in the order of the terminations.", "The slab is bare and stoichiometric. A learned potential (PET-OMat) chose its cut and starting positions, from which r²SCAN relaxed it, with its middle held. A reconstruction may have been missed, and no other thickness was tried."], "structure": {"cell": {"a": 10.318, "c": 5.053}, "sites": [["Nb", "4b", 0, 0.5, 0.25], ["Nb", "16k", 0.0759, 0.2207, 0], ["Ga", "4a", 0, 0, 0.25], ["Ga", "8h", 0.1652, 0.6652, 0]], "relaxed_in": "r²SCAN", "starting_structure": "a calculated one from the Materials Project", "slab": {"atoms": 32, "thickness_A": 14.6, "surface_cell": {"a": 5.05, "b": 7.72, "gamma": 70.9}}}, "values": {"mean_surface_energy_J_per_m2": 2.37, "work_function_eV": [3.9, 4.34], "mean_tensile_surface_stress_averaged_over_directions_N_per_m": 3.0, "outer_atoms_move_out_from_slab_middle_A": [{"Nb": -0.1}, {"Ga": -0.04, "Nb": -0.16}]}, "ground_state": {"method": "r²SCAN", "program": "dft", "energy_above_hull_meV_per_atom": 10, "magnetic_order": "none"}, "notes_on_the_results": {"notes": ["Another cut of this face gives 2.4 J/m²."]}, "run_times": {"this_property": ["The learned potential PET-OMat, first guess at the structure, which DFT may not use (16 atoms): 8 s on 4 vCPUs (AMD EPYC).", "The learned potential PET-OMat, screening and relaxations of candidate slabs, 3 runs (at most 112 atoms): from 55 s (1 face) to 4.4 min (12 faces) on 16 vCPUs (AMD EPYC), summing to 6.3 min.", "r²SCAN relaxation in a fixed cell (48 atoms, 25 k-points, cell with vacuum, 7 steps): 78 s on 16 vCPUs (AMD EPYC).", "r²SCAN single point (48 atoms, 49 k-points, cell with vacuum): 87 s on 16 vCPUs (AMD EPYC).", "r²SCAN single point (16 atoms, 735 k-points): 69 s on 4 vCPUs (AMD EPYC).", "r²SCAN relaxation in a fixed cell, 3 runs (cell with vacuum): from 39 s (32 atoms, 32 k-points, 5 steps) to 80 s (64 atoms, 24 k-points, 6 steps) on 16 vCPUs (Intel Xeon), summing to 3.1 min.", "r²SCAN single point, 6 runs: from 38 s (32 atoms, 66 k-points, cell with vacuum) to 91 s (16 atoms, 858 k-points) on 16 vCPUs (Intel Xeon), summing to 6.7 min.", "Together these used 5.1 vCPU-hours.", "These runs were for 4 cuts of its faces together."]}}